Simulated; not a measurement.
{"formula": "LaCuOTe", "space_group": "P4/nmm", "property": "relaxed structure and ground state", "method": {"name": "r²SCAN", "program": "VASP 6.6.1", "in_general": "The crystal is relaxed with density functional theory in VASP, a plane-wave PAW code, using r²SCAN, a meta-GGA functional, with spin. DFT starts from a learned potential's guess (PET-MAD or PET-OMat) where that lies near the starting structure, and from the starting structure too where the guess goes far. A few collinear magnetic orders are tried wherever a moment survives, and the relaxation keeps the starting symmetry unless such an order lowers it. All this is at 0 K, for perfectly ordered crystals, without zero-point energy, spin–orbit coupling, a Hubbard U or long-range dispersion forces. VASP gives the energies, forces and stresses, and our own optimiser moves the atoms and the cell, with the stress corrected for the finite cutoff.", "caveats": ["Spin–orbit coupling, which is left out, may narrow this gap. In our tests on 257 tellurides, pooled over methods from PBE and r²SCAN to hybrids and G₀W₀, it took 0.2 eV off the gap in the median, and up to 0.6."]}, "structure": {"origin_choice": 2, "cell": {"a": 4.177, "c": 9.367}, "sites": [["La", "2c", 0.25, 0.25, 0.3737], ["Cu", "2a", 0.75, 0.25, 0], ["O", "2b", 0.75, 0.25, 0.5], ["Te", "2c", 0.25, 0.25, 0.8266]], "relaxed_in": "r²SCAN", "starting_structure": "a calculated one from the Materials Project", "before_relaxation": {"space_group": "P4/nmm", "origin_choice": 2, "cell": {"a": 4.183, "c": 9.385}, "sites": [["La", "2c", 0.25, 0.25, 0.3737], ["Cu", "2a", 0.75, 0.25, 0], ["O", "2b", 0.75, 0.25, 0.5], ["Te", "2c", 0.25, 0.25, 0.8244]]}}, "values": {"volume_Å3_per_atom": 20.43, "density_g_per_cm3": 7.03, "formation_energy_eV_per_atom": -2.092, "cohesive_energy_eV_per_atom": 5.32, "band_gap_eV": 1.47, "least_direct_gap_eV": 1.47, "magnetic_order": "none"}, "notes_on_the_results": {"notes": ["Relaxed LaCuOTe: space group P4/nmm, 8 atoms in the primitive cell, 20.43 Å³ per atom, 7.03 g/cm³", "Neighbours: La has 4 O at 2.40 Å and 4 Te at 3.50 Å [LaO₄Te₄ square antiprism; 1 more Te at 4.24 Å]. Cu has 4 Te at 2.65 Å and 4 Cu at 2.95 Å [CuTe₄ tetrahedron, angles 104 to 112°]. O has 4 La at 2.40 Å. Te has 4 Cu at 2.65 Å and 4 La at 3.50 Å. The shortest La–La distance is 3.78 Å.", "Formation energy: −2.092 eV per atom, from double hcp La (space group P6_3/mmc), fcc Cu (space group Fm-3m), O₂ molecules and trigonal Te (space group P3_121).", "Magnetism: no moments survive from a start with parallel spins.", "Band gap (r²SCAN): 1.47 eV, direct, at Γ. Spin–orbit coupling, which is left out, may narrow this gap. In our tests on 257 tellurides, pooled over methods from PBE and r²SCAN to hybrids and G₀W₀, it took 0.2 eV off the gap in the median, and up to 0.6."]}, "run_times": {"this_calculation": ["VASP, r²SCAN single point, 2 runs (8 atoms): 64 s (32 k-points, spin-polarised, light settings) and 4.9 min (128 k-points) on 4 vCPUs (AMD EPYC).", "The learned potential PET-OMat, finite-difference Hessian to precondition DFT's relaxation (8 atoms): 11 s on 4 vCPUs (AMD EPYC).", "VASP, r²SCAN relaxation (8 atoms, 32 k-points, 3 steps): 9.3 min on 4 vCPUs (AMD EPYC).", "VASP, r²SCAN single point with band energies (8 atoms, 64 k-points, bands at 61 k-points): 7.0 min on 4 vCPUs (AMD EPYC).", "Together these used 90 vCPU-minutes."]}}